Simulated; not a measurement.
{"formula": "Lu5Tc2O12", "space_group": "C2/m", "property": "relaxed structure and formation energy", "method": {"name": "r²SCAN", "program": "dft", "known_error": "On oxides and halides in our tests, it missed measured formation enthalpies by 0.07 eV per atom and volumes by 1% on average. Its competing phases and elements may have used any of our builds. Put on one zero, their energies agreed within 0.13 meV per atom in nine of ten, but about one magnetic run in fifty ended in another state."}, "notes": ["A learned potential took the relaxation's first steps, and DFT finished it. No distortion of lower symmetry was looked for, except any that an order of spins or orbitals brings, so the crystal may be unstable against one.", "The hull is built from a list of measured and predicted phases of these elements, in the same method. Most of those were relaxed by a learned potential and then loosely by DFT, which in a few left the potential's cell as it was.", "In our tests the cohesive energies of 22 transition metals missed by 0.4 eV per atom on average, and a compound carries its elements' errors in proportion.", "The density takes Tc's mass number as 98.", "A label such as Lu1 counts that element's sites, in the structure's order.", "The formation energy is relative to hcp Lu (ferromagnetic in r²SCAN, unlike the real metal; the moments lower that metal by about 25 meV per Lu atom), hcp Tc and O₂ molecules.", "Our list of phases has no other structure of this formula, so none was compared.", "Technetium has no stable isotope, so this crystal is radioactive.", "r²SCAN can choose the wrong magnetic order, or give one to a crystal that really has none."], "caution": "Some of these results are doubtful; see the notes after them.", "structure": {"cell": {"a": 12.114, "b": 5.598, "c": 7.311, "beta": 107.83}, "sites": [["Lu", "2a", 0, 0, 0], ["Lu", "4i", 0.3026, 0, 0.1403], ["Lu", "4i", 0.314, 0, 0.6766], ["Tc", "4h", 0, 0.2195, 0.5], ["O", "4i", 0.0025, 0, 0.2954], ["O", "4i", 0.4992, 0, 0.3176], ["O", "8j", 0.1529, 0.252, 0.072], ["O", "8j", 0.1668, 0.2539, 0.5867]], "relaxed_in": "r²SCAN", "before_relaxation": {"source": "a guess, made by putting other elements into another crystal's structure, and relaxing or resizing it with learned potentials", "space_group": "C2/m", "cell": {"a": 12.048, "b": 5.572, "c": 7.302, "beta": 107.8}, "sites": [["Lu", "2a", 0, 0, 0], ["Lu", "4i", 0.3042, 0, 0.1409], ["Lu", "4i", 0.3138, 0, 0.6745], ["Tc", "4h", 0, 0.2132, 0.5], ["O", "4i", 0.0016, 0, 0.2948], ["O", "4i", 0.4993, 0, 0.3194], ["O", "8j", 0.1532, 0.2521, 0.0732], ["O", "8j", 0.1661, 0.2561, 0.5856]]}}, "values": {"formation_energy_eV_per_atom": -3.144, "energy_above_hull_meV_per_atom": 0, "cohesive_energy_eV_per_atom": 6.74, "band_gap_eV": 0.26, "gap_is_direct": false, "least_direct_gap_eV": 0.34, "density_g_per_cm3": 8.88, "volume_Å3_per_atom": 12.42, "magnetic_order": "ferrimagnetic", "kind_of_order_is_decided_in_this_method": true, "net_moment_μB_per_formula_unit": 1.0, "dimensions_of_bonding": 3, "is_polar": false, "nearest_neighbours_Å": {"Tc–O": 1.93, "Lu–O": 2.15}, "neighbours": {"Lu1": "6 O (2 at 2.15 and 4 at 2.26 Å) [LuO₆ octahedron, angles 77 to 103°]", "Lu2 and Lu3": "7 O at 2.22 to 2.44 Å", "Tc": "6 O (2 at 1.93, 2 at 1.94 and 2 at 2.06 Å) and 1 Tc at 2.46 Å [TcO₆ octahedron, angles 81 to 102°]", "O1": "2 Tc at 1.94 Å (78° apart) and 1 Lu at 2.15 Å", "O2": "2 Tc at 2.06 Å and 2 Lu at 2.25 and 2.34 Å", "O3": "4 Lu at 2.23 to 2.27 Å", "O4": "1 Tc at 1.93 Å and 3 Lu (1 at 2.22, 1 at 2.36 and 1 at 2.44 Å)"}, "shortest_distances_of_other_pairs_Å": {"Lu–Tc": 3.32, "Lu–Lu": 3.44}, "lowest_mixture_of_other_formulas": [{"formula": "Lu6TcO12", "space_group": "R-3", "share_of_atoms": 0.5, "formation_energy_eV_per_atom": -3.377, "structure_is_by_analogy": true}, {"formula": "Lu2Tc2O7", "space_group": "Fd-3m", "share_of_atoms": 0.434, "formation_energy_eV_per_atom": -2.703, "structure_is_by_analogy": true}, {"formula": "Lu2O3", "space_group": "Ia-3", "share_of_atoms": 0.066, "formation_energy_eV_per_atom": -3.86, "structure_is_from": "the Materials Project"}], "energy_above_that_mixture_meV_per_atom": -28}, "notes_on_the_results": {"notes": ["Through its 6 O, Lu1 shares edges with 2 Lu, and corners with 8 Lu (Lu–O–Lu 120 to 125°) and 4 Tc. Through its 7 O, Lu2 shares edges with 7 Lu and 2 Tc, and corners with 3 Lu. Through its 7 O, Lu3 shares edges with 6 Lu and 2 Tc, and corners with 3 Lu and 2 Tc. Through its 6 O, Tc shares edges with 4 Lu and 2 Tc, and corners with 4 Lu.", "The relaxed crystal is itself among the listed phases, one built by analogy with a form of Nd₅Tc₂O₁₂.", "In its magnetic order, a distortion shifts atoms by up to 0.04 Å, which is averaged out in the structure that is given. Before that averaging, half of Tc has 6 O (2 at 1.96, 2 at 1.97 and 2 at 2.06 Å) and half has 6 O (2 at 1.90, 2 at 1.93 and 2 at 2.06 Å).", "The band gap runs from the top of the valence bands at a point near k = (0, 0.35, 0.5) in the majority spin to the bottom of the conduction bands at the zone-boundary point k = (1, 0, −0.5) in the other. The least direct gap within one spin lies at the zone-boundary point k = (1, 0, −0.5). Here k is in the reciprocal axes of the conventional cell.", "Without a U, the gap in r²SCAN of a compound with moments on an open d shell can be several times too narrow."]}, "run_times": {"relaxation_and_ground_state": ["The learned potential PET-MAD, first guess at the structure, which DFT may not use (19 atoms): 8 s on 4 vCPUs (Intel Xeon).", "r²SCAN single point, 4 runs (19 atoms): from 17 s (100 k-points, light settings) to 53 s (48 k-points, spin-polarised) on 4 vCPUs (Intel Xeon), summing to 2.4 min.", "r²SCAN single point, 22 runs (spin-polarised): from 10 s (19 atoms, 96 k-points, light settings) to 64 s (19 atoms, 420 k-points) on 16 vCPUs, summing to 7.8 min.", "r²SCAN relaxation, 11 runs (spin-polarised): from 21 s (38 atoms, 48 k-points, 4 steps) to 83 s (19 atoms, 200 k-points, 7 steps) on 16 vCPUs, summing to 9.3 min.", "r²SCAN single point (19 atoms, 100 k-points, spin-polarised, light settings): 23 s on 16 vCPUs (AMD EPYC).", "r²SCAN single point (19 atoms, 48 k-points, spin-polarised): 1.8 min on 4 vCPUs (Intel Xeon).", "r²SCAN single point with band energies, 2 runs (19 atoms, 200 k-points, spin-polarised): 20 s (bands at 27 k-points) and 2.2 min (bands at 156 k-points) on 16 vCPUs.", "Together these used 5.6 vCPU-hours."]}}